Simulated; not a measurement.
{"formula": "Rb3Pm2ErS6", "space_group": "C2/m", "property": "effective masses", "method": {"name": "r²SCAN+rVV10 without spin–orbit coupling or phonons, as the bare bands' conductivity masses, averaged over each edge's carriers at 300 K", "program": "Our DFT code and BoltzTraP2 26.3.1", "known_error": "We have no test with 4f electrons in the core, and in our tests against HSE06 with spin–orbit coupling, r²SCAN's mean masses were 8% off for the electrons of 12 semiconductors and 13% off for the holes of nine, which were mostly too light."}, "notes": ["A carrier's mass is the harmonic mean over directions.", "The distance to the next band is the least at one k-point, among the states within 0.1 eV of the edge.", "Real 4f levels, which are left out, can lie within the gap, and then take the place of a band edge.", "Coordinates of k are in the reciprocal axes of the conventional cell.", "The remaining notes are on the crystal's structure and ground state.", "Pm and Er are calculated as trivalent, with their 4f electrons held in the core, so those moments and levels are left out. Their PAW files are pslibrary's, regenerated with an added f projector that was set by agreement with VASP.", "The gap in r²SCAN+rVV10 is usually too narrow, but the 4f levels that are left out, above all Pr's and Tb's, can really lie inside a wide gap, and make the real one narrower still."], "values": {"electron_mass_mₑ": 0.55, "electron_masses_by_direction_mₑ": {"along b": 0.5, "along a": 0.51, "normal to the ab plane": 0.69}, "electron_density_of_states_mass_mₑ": 1.3, "effective_density_of_conduction_states_at_300_K_per_cm3": 3.9e+19, "conduction_bottom_at": "zone-boundary point k = (0, 1, 0)", "distance_to_the_next_conduction_band_eV": 0.38, "hole_mass_mₑ": 0.9, "hole_masses_by_direction_mₑ": {"along b": 0.65, "along a": 0.65, "normal to the ab plane": 4.1}, "hole_density_of_states_mass_mₑ": 1.8, "effective_density_of_valence_states_at_300_K_per_cm3": 5.9e+19, "valence_top_at": "Γ", "distance_to_the_next_valence_band_eV": 0.0}, "structure": {"cell": {"a": 7.115, "b": 12.322, "c": 7.979, "beta": 107.3}, "sites": [["Rb", "2a", 0, 0, 0], ["Rb", "4g", 0, 0.3316, 0], ["Pm", "4h", 0, 0.1666, 0.5], ["Er", "2d", 0, 0.5, 0.5], ["S", "4i", 0.2417, 0, 0.6967], ["S", "8j", 0.2275, 0.338, 0.6963]], "relaxed_in": "r²SCAN+rVV10", "starting_structure": "a calculated one from the Alexandria database"}, "ground_state": {"method": "r²SCAN+rVV10", "program": "our DFT code", "energy_above_hull_meV_per_atom": 4, "magnetic_order_without_4f_moments": "none"}, "notes_on_the_results": {"notes": ["Two bands meet at the valence top, to within 5 meV."]}, "run_times": {"this_property": ["Our DFT code, r²SCAN+rVV10 single point with band energies, 6 runs (12 atoms, 30 k-points): from 14 s (bands at 53 k-points) to 38 s (bands at 263 k-points) on 16 vCPUs (Intel Xeon), summing to 2.5 min.", "BoltzTraP2, band interpolation and Boltzmann transport (12 atoms, 6 bands, 785 irreducible k-points): 27 s on 4 vCPUs (AMD EPYC).", "Together these used 42 vCPU-minutes."]}}